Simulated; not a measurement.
{"material": "TiPt8", "structure_type": "space group I4/mmm", "space_group": "I4/mmm (139)", "method": "Plane-wave PAW DFT, on a perfect, fully ordered crystal. r²SCAN, PBEsol and RPBE each relaxed it at 0 K within its space group, and searched its primitive cell for a lower electronic or magnetic state. Each keeps its own lattice. The main method is r²SCAN, whose lattice and moments any further method takes, with no such search. Spin–orbit coupling is left out unless it's named. Each film or square line is a flawless single crystal at 295 K, with the bulk's bands, and with walls that are assumed to scatter every electron diffusely. Grain boundaries, liners, surface states and confinement are left out, so the narrowest widths only show that model's limit. It's solved in the relaxation-time approximation, in which each state takes the transport time of the nearest patch of the Fermi surface in the bulk's full Boltzmann solution for scattering by phonons. A mean is over 192 evenly spread orientations, as for long grains in series.", "lab_check": "This model passed its lab check on elemental metals' films. With diffuse faces the main method differed from 16 measured rises in resistivity of thin single-crystal films, of 6 elemental metals and nearly all from one laboratory, by 39% on average (12 too low), where our limit for passing is 50%, and gave about half of the one magnet's. It differed from 12 less certain values by a factor of 1.5 on average. An earlier study of this model missed a stricter limit on more films. Lines are unchecked. No compound has a firm check.", "conventional_cell_by_method": {"r²SCAN": {"a_A": 8.3549, "c_A": 3.9093}, "PBEsol": {"a_A": 8.3024, "c_A": 3.8902}, "RPBE": {"a_A": 8.4615, "c_A": 3.962}}, "primitive_cell_in_r²SCAN": {"vectors_A": [[-4.1775, 4.1775, 1.9547], [4.1775, -4.1775, 1.9547], [4.1775, 4.1775, -1.9547]], "fractional_sites": [["Ti", 0.0, 0.0, 0.0], ["Pt", 0.3382, 0.3382, 0.6764], ["Pt", 0.6618, 0.6618, 0.3236], ["Pt", 0.3382, 0.6618, 0.0], ["Pt", 0.6618, 0.3382, 0.0], ["Pt", 0.0, 0.329, 0.329], ["Pt", 0.0, 0.671, 0.671], ["Pt", 0.329, 0.0, 0.329], ["Pt", 0.671, 0.0, 0.671]]}, "largest_difference_from_a_fuller_solution_on_the_Cartesian_axes_at_5_to_20_nm_percent": {"r²SCAN": 0.4, "PBEsol": 0.7, "RPBE": 0.6, "r²SCAN with spin–orbit coupling": 0.5}, "widths_nm": [2, 3, 4, 5, 7, 10, 15, 20, 30, 50], "mean_resistivity_uohm_cm": {"r²SCAN": {"bulk": 12.3, "film": [31.1, 25.5, 22.4, 20.5, 18.3, 16.5, 15.0, 14.3, 13.6, 13.0], "line": [51.5, 38.9, 32.5, 28.5, 23.9, 20.4, 17.6, 16.2, 14.9, 13.8]}, "PBEsol": {"bulk": 10.8, "film": [28.7, 23.3, 20.5, 18.7, 16.5, 14.8, 13.4, 12.7, 12.0, 11.5], "line": [48.6, 36.4, 30.2, 26.4, 22.0, 18.6, 15.9, 14.6, 13.3, 12.2]}, "RPBE": {"bulk": 13.2, "film": [32.5, 26.7, 23.6, 21.6, 19.3, 17.4, 16.0, 15.2, 14.5, 13.9], "line": [53.3, 40.4, 33.8, 29.7, 25.0, 21.5, 18.6, 17.2, 15.8, 14.7]}, "r²SCAN with spin–orbit coupling": {"bulk": 18.5, "film": [40.3, 33.6, 30.0, 27.8, 25.2, 23.1, 21.5, 20.7, 19.9, 19.3], "line": [63.9, 49.0, 41.5, 36.9, 31.5, 27.5, 24.4, 22.8, 21.3, 20.2]}}, "least_and_most_of_the_orientations_tried_in_r²SCAN_uohm_cm": {"film": {"5 nm": [18.1, 22.8], "10 nm": [15.0, 17.8], "20 nm": [13.1, 15.2]}, "line": {"5 nm": [25.4, 31.3], "10 nm": [18.9, 22.2], "20 nm": [15.0, 17.4]}}, "by_top_face_in_r²SCAN_uohm_cm": {"(001), with the current along [100]": {"film": {"5 nm": 21.4, "10 nm": 17.3, "20 nm": 15.0}, "line": {"5 nm": 27.7, "10 nm": 20.4, "20 nm": 16.6}}, "(001), with the current at right angles to [100]": {"film": {"5 nm": 21.4, "10 nm": 17.3, "20 nm": 15.0}, "line": {"5 nm": 27.7, "10 nm": 20.4, "20 nm": 16.6}}, "(100), with the current along [001]": {"film": {"5 nm": 19.8, "10 nm": 15.6, "20 nm": 13.4}, "line": {"5 nm": 26.5, "10 nm": 19.2, "20 nm": 15.2}}, "(100), with the current at right angles to [001]": {"film": {"5 nm": 20.2, "10 nm": 16.5, "20 nm": 14.6}, "line": {"5 nm": 27.7, "10 nm": 20.4, "20 nm": 16.6}}, "(110), with the current along [001]": {"film": {"5 nm": 18.1, "10 nm": 15.0, "20 nm": 13.1}, "line": {"5 nm": 26.2, "10 nm": 19.0, "20 nm": 15.0}}, "(110), with the current at right angles to [001]": {"film": {"5 nm": 20.4, "10 nm": 16.9, "20 nm": 14.8}, "line": {"5 nm": 31.0, "10 nm": 21.9, "20 nm": 17.2}}, "(101), with the current along [11-1]": {"film": {"5 nm": 21.7, "10 nm": 17.2, "20 nm": 14.8}, "line": {"5 nm": 30.3, "10 nm": 21.5, "20 nm": 16.9}}, "(101), with the current at right angles to [11-1]": {"film": {"5 nm": 21.6, "10 nm": 17.2, "20 nm": 14.8}, "line": {"5 nm": 30.5, "10 nm": 21.6, "20 nm": 17.0}}, "(111), with the current along [10-1]": {"film": {"5 nm": 21.4, "10 nm": 17.0, "20 nm": 14.6}, "line": {"5 nm": 29.1, "10 nm": 20.8, "20 nm": 16.5}}, "(111), with the current at right angles to [10-1]": {"film": {"5 nm": 21.8, "10 nm": 17.2, "20 nm": 14.8}, "line": {"5 nm": 29.2, "10 nm": 20.8, "20 nm": 16.6}}}, "mean_resistivity_of_a_10_nm_line": {"range_across_methods_as_percent_of_their_mean": 41.0, "over_copper's_in_the_same_functional": {"r²SCAN": 2.51, "PBEsol": 2.32, "RPBE": 2.47, "r²SCAN with spin–orbit coupling": 3.39}}, "mean_resistivity_of_a_5_nm_line": {"range_across_methods_as_percent_of_their_mean": 35.0, "over_copper's_in_the_same_functional": {"r²SCAN": 1.97, "PBEsol": 1.84, "RPBE": 1.93, "r²SCAN with spin–orbit coupling": 2.54}}, "run_times": ["r²SCAN relaxation of the crystal, with a search for lower electronic states, in the DFT code (9 atoms): 953 s on 32 vCPUs (AMD EPYC 9755).", "PBEsol relaxation of the crystal, with a search for lower electronic states, in the DFT code (9 atoms): 432 s on 32 vCPUs (Intel Xeon).", "RPBE relaxation of the crystal, with a search for lower electronic states, in the DFT code (9 atoms): 397 s on 32 vCPUs (Intel Xeon).", "r²SCAN phonons and phonon-limited resistivity, in the DFT code (9 atoms): 14,781 s on 32 vCPUs (AMD EPYC 9755).", "PBEsol phonons and phonon-limited resistivity, in the DFT code (9 atoms): 3,477 s on 32 vCPUs (AMD EPYC).", "RPBE phonons and phonon-limited resistivity, in the DFT code (9 atoms): 4,168 s on 32 vCPUs (Intel Xeon).", "r²SCAN with spin–orbit coupling phonons and phonon-limited resistivity, in the DFT code (9 atoms): 2,542 s on one H100."]}